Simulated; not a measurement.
{"formula": "TiTaNb2", "space_group": "P4/mmm", "property": "plasma frequency and Fermi velocity", "method": {"name": "r²SCAN", "program": "The DFT code and BoltzTraP2 26.3.1", "known_error": "In our tests on 28 metals, its plasma frequencies missed the measured ones by 13% in the median and were mostly too high, most of all in the magnets Fe and FeSn, at 1.7 and 2.6 times the measured."}, "notes": ["BoltzTraP2 interpolated the bands from 356 irreducible k-points. The sums over the Fermi surface are at 300 K, without spin–orbit coupling. The plasma frequency is Drude's, unscreened. All electrons are taken to have one mean free path λ, which isn't calculated. Correlations that make electrons heavier are left out.", "These are the figures of the magnetic order that is given, and can change much with that order."], "caution": "The crystal's structure or ground state is in some doubt; see the notes after the results.", "values": {"plasma_frequency_eV": 6.57, "rms_fermi_velocity_1e5_m_per_s": 4.26, "resistivity_times_mean_free_path_1e-16_ohm_m2": 5.28, "lowest_plasma_frequency_eV": 6.45, "highest_plasma_frequency_eV": 6.82, "resistivity_times_mean_free_path_along_best_axis_1e-16_ohm_m2": 4.95, "resistivity_times_mean_free_path_along_worst_axis_1e-16_ohm_m2": 5.46}, "structure": {"cell": {"a": 4.658, "c": 3.28}, "sites": [["Ti", "1a", 0, 0, 0], ["Ta", "1c", 0.5, 0.5, 0], ["Nb", "2e", 0, 0.5, 0.5]], "relaxed_in": "r²SCAN", "starting_structure": "a calculated one from the Alexandria database"}, "ground_state": {"method": "r²SCAN", "program": "dft", "energy_above_hull_meV_per_atom": 53, "magnetic_order": "antiferromagnetic", "kind_of_order_is_decided_in_this_method": false}, "notes_on_the_results": {"notes": ["The plasma frequency is 6.45 eV in the ab plane and 6.82 along c, with a root mean square of 6.57. On their own k-mesh, these sums have 1.62 states per eV and atom at the Fermi level.", "The resistivity times λ is 5.46 × 10⁻¹⁶ Ω m² in the ab plane and 4.95 along c, with a harmonic mean of 5.28.", "The remaining notes are on the crystal's structure and ground state.", "The magnetic order is undecided, since the runs disagree on how the lowest states rank. DFT often gives a metal weak moments that the real one lacks, so this one's may not be real."]}, "run_times": {"this_property": ["r²SCAN single point with band energies, 5 runs (8 atoms, 1,372 k-points, spin-polarised): from 34 s to 69 s (both of those: bands at 320 k-points) on 16 vCPUs (Intel Xeon), summing to 3.9 min.", "BoltzTraP2, band interpolation and Boltzmann transport, 3 runs (8 atoms, 20 bands): from 11 s (60 irreducible k-points) to 14 s (356 irreducible k-points) on 4 vCPUs (AMD EPYC), summing to 37 s.", "Together these used 65 vCPU-minutes."]}}